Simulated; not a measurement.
{"formula": "Sr2ScWO6", "space_group": "R-3", "property": "band gap", "method": {"name": "HSE06, without phonons or spin–orbit coupling", "program": "dft", "known_error": "In our one test on a magnet of a 4d or 5d metal HSE06's gap was about 2 eV wider than the measured one, and in 44 magnetic insulators of 3d metals it missed by 0.7 eV on average."}, "notes": ["Those differ slightly, which adds to the error of any difference between the runs, and can by itself fail a check.", "Whether the gap is direct is judged in the zone of the magnetic cell, which is twice as large as the crystal's primitive cell and folds its bands.", "Spin–orbit coupling, which is left out, may change this gap.", "An atomic sphere holds only a third to three quarters of a 4d or 5d ion's spin.", "The remaining notes are on the crystal's structure and ground state.", "The gap in r²SCAN+U may be too narrow, but a U on Mo or W can also open a gap in a crystal that is really a metal.", "The magnetic orders were compared without spin–orbit coupling, which is strong on W, and can change which is lowest.", "r²SCAN+U can choose the wrong magnetic order, or give one to a crystal that really has none.", "A U can give moments to a compound with one d electron that really has none, as it does the metal SrVO₃, and VO₂, whose ions really pair.", "With a U, an order of the d orbitals can distort a crystal far more than it really does."], "caution": "Some of these results are doubtful; see the notes after them.", "values": {"band_gap_eV": 0.82, "gap_type": "indirect", "least_direct_gap_eV": 1.37, "band_gap_with_spin_orbit_eV": null, "sizes_of_the_largest_moments_within_atomic_spheres_μB": {"W": 0.41}}, "structure": {"cell": {"a": 5.735, "c": 13.625}, "sites": [["Sr", "6c", 0, 0, 0.251], ["Sc", "3a", 0, 0, 0], ["W", "3b", 0, 0, 0.5], ["O", "18f", 0.0079, 0.4502, 0.2467]], "relaxed_in": "r²SCAN+U (U = 3 eV on W)", "starting_structure": "a calculated one, made by putting other elements into a structure from the Materials Project or the Crystallography Open Database and relaxing it with the learned potential PET-OMat"}, "ground_state": {"method": "r²SCAN+U", "program": "dft", "energy_above_hull_meV_per_atom": 0, "band_gap_eV": 0.95, "band_gap_with_spin_orbit_eV": 0.85, "magnetic_order": "antiferromagnetic"}, "notes_on_the_results": {"notes": ["HSE06 can hold up moments and open a false gap in a compound of a 4d or 5d metal that is really a metal, as many ruthenates and molybdates are.", "HSE06 with spin–orbit coupling isn't set up here for magnets. The change that the coupling makes in r²SCAN+U would leave a gap of 0.72 eV, but what it does to this partly filled shell there needn't hold in HSE06.", "The remaining notes are on the crystal's structure and ground state.", "The crystal's relaxation began in space group I4/m with 10 atoms in the primitive cell, and didn't keep that symmetry.", "The lowest calculated mixture of competing phases rests on the fitted energy of W, with which that metal's compounds are usually off by 0.1 eV for each of its atoms, and seldom by over 0.3. Alloys and other metal-rich compounds of W are left out in r²SCAN+U, and one of them might lower the mixture."]}, "run_times": {"this_property": ["HSE06 single point with band energies (20 atoms, 32 k-points, bands at 2 k-points, spin-polarised): 2.3 min on 16 vCPUs (AMD EPYC).", "PBEsol+U single point, 2 runs (20 atoms, 12 k-points, spin-polarised): 11 to 12 s each on 4 vCPUs (AMD EPYC).", "PBEsol+U search for the lowest filling of the orbitals (20 atoms, 12 k-points, spin-polarised, light settings): 42 s on 4 vCPUs (AMD EPYC).", "HSE06 single point with band energies (20 atoms, 32 k-points, bands at 2 k-points, spin-polarised): 3.7 min on 16 vCPUs (AMD EPYC).", "Together these used 1.7 vCPU-hours."]}}